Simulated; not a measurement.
{"formula": "WCrIr6", "space_group": "P4/mmm", "property": "magnetocrystalline anisotropy and orbital moments", "method": {"name": "r²SCAN with spin–orbit coupling, in the projected form, by second variation, summed by tetrahedra", "program": "dft", "known_error": "On 20 ferromagnetic metals in our tests, given their measured structures and orders, it had the measured easy direction for 16 and the anisotropy constant within a factor of two for 10, but another order can reverse its sign. r²SCAN has no unique form for spins that can tilt. On 60 random magnets with small cells, in the DFT code but with smearing, older PAW data and coarser k-meshes, the spin–orbit part in its multicollinear form, which we trust less, differed from the projected form's by a median of 21%, and had the other sign for 6. In the projected form, second variation came within 10% of self-consistent runs for 56 of the 58 of those that had both."}, "notes": ["With so heavy an element, second variation can be a third off a self-consistent result.", "The anisotropy is for 0 K, and includes the dipolar energy. We haven't tested the orbital moments against measurements.", "An element's sites are numbered as they come in the structure.", "The remaining notes are on the crystal's structure and ground state.", "r²SCAN puts the magnetic metals Cr, Fe and Co too low in energy beside many of their compounds, so one that has been made can seem unstable, most of all where that element is among its competing phases.", "r²SCAN can give a metal moments that are too large, or that the real one lacks, and can choose the wrong order."], "structure": {"cell": {"a": 5.435, "c": 3.843}, "sites": [["W", "1a", 0, 0, 0], ["Cr", "1c", 0.5, 0.5, 0], ["Ir", "2f", 0, 0.5, 0], ["Ir", "4k", 0.2496, 0.2496, 0.5]], "relaxed_in": "r²SCAN", "starting_structure": "a calculated one from the Alexandria database"}, "values": {"anisotropy_constant_MJ_per_m3": -1.59, "anisotropy_energy_meV_per_magnetic_atom": -1.1, "easy_plane_at_right_angles_to": "c", "direction_is_clear_of_the_k_point_error": true, "field_that_turns_it_out_of_the_plane_T": 18, "spin_magnetisation_T": 0.22, "orbital_moments_μB": {"spins along c": {"W": -0.013, "Cr": 0.066, "Ir1": 0.045, "Ir2": 0.036}, "spins along a": {"W": -0.028, "Cr": 0.063, "Ir1": 0.037, "Ir2": 0.038}}}, "ground_state": {"method": "r²SCAN", "program": "dft", "energy_above_hull_meV_per_atom": 2, "magnetic_order": "ferromagnetic"}, "notes_on_the_results": {"notes": ["Spin–orbit coupling is added to the collinear state by second variation. In r²SCAN the spin moments within atomic spheres are W 0.18, Cr 2.64, Ir1 −0.13, Ir2 −0.12 μB.", "The spins lie in the plane at right angles to c. Along c they cost 1.12 meV per magnetic atom more, so K = −1.59 MJ/m³, to within about 0.14 from the k-points and how they are summed.", "In meV per magnetic atom, the energy along a less that along c is made of −0.94 from spin–orbit coupling in second variation with smearing, −0.19 from removing the smearing and +0.01 from the dipolar fields between the atoms (without a sample's shape). Half the change in each element's spin–orbit energy is W +0.07, Cr −0.16, Ir −0.71. That splits what two elements cause together equally between them, and would add up to the first part if second order were exact.", "Orbital moments are means over a site's atoms, projected on orthogonalised (Löwdin) atomic orbitals, in second variation, and positive where parallel to the atom's spin.", "As a magnet it has no easy axis, and so no magnetic hardness.", "The dipolar part is summed over the spin density of the run without spin–orbit coupling. It leaves out each atom's field on itself, taking an atom to be all the points that lie nearest to it.", "In its projected form, r²SCAN sees the spin density only along the direction that is being tested, so a tilt of the spins away from that direction has no exchange field.", "The finest k-mesh has 11,664 points. The directions' energies are summed on it by tetrahedra, which have no smearing but converge more slowly with the k-mesh. The density, the spin and orbital moments and the elements' shares have a Gaussian smearing of 0.1 eV. The PAW data and the cutoff, of 627 eV, are the defaults of the DFT code."]}, "run_times": {"this_property": ["r²SCAN single point (8 atoms, 432 k-points, spin-polarised): 27 s on 4 vCPUs (Intel Xeon).", "NumPy and SciPy, dipolar sum over the spin density: 4 s on 4 vCPUs (Intel Xeon).", "r²SCAN single point with force-theorem magnetic anisotropy, continued from the converged state, 2 runs (8 atoms, 432 k-points, spin-polarised): 4.0 min (3,456-point k-mesh for the non-self-consistent bands) and 8.6 min (11,664-point k-mesh for the non-self-consistent bands) on 4 vCPUs (Intel Xeon).", "Together these used 53 vCPU-minutes."]}}